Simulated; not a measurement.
{"material": "amorphous In₅₃Zn₂₈Ga₁₉ oxide", "family": "amorphous oxide semiconductors", "design": {"base": "In", "second": "Zn", "second_percent": 28, "third": "Ga", "third_percent": 19, "fourth": null, "fourth_percent": 0}, "nominal_atomic_percent": {"Ga": 8.05, "In": 22.46, "O": 57.63, "Zn": 11.86}, "method": "One cell of this glass, which learned potentials quenched from the melt and DFT then relaxed. One cell's values scatter about the glass's. Springs kept the hot anions from pairing. So fast a quench leaves more disorder than a real glass has, and the composition may really crystallise or unmix. VASP then calculated the cells in r²SCAN+rVV10 at one k-point, without spin. A cell counts as relaxed if no force is over 0.15 eV/Å. A learned potential proposes how the ions follow a strain or a field, and directions in which it slides are pinned. That can leave one cell's modulus a fifth too high. The moduli are Voigt's averages, an upper bound. Neighbours are counted within 1.32 times the cation's usual distance to its three nearest anions, and their means are over the cations. The mean bond length averages each kind of bond's median. The formation energy is from the elements' crystals and molecules, whose runs had their own cutoff and k-meshes, with no correction. The electrons' responses are plain r²SCAN's. ε∞ is from our DFT code, by perturbation theory on a 3×3×3 mesh, with the cells as VASP had relaxed them. The ions' part of κ is VASP's, with Born charges from a finite field at one k-point. The spectrum is VASP's, of independent electrons on a 3×3×3 mesh, with the empty bands raised by HSE06's shift. Tauc's line is fitted where α is 30,000 to 200,000 per cm, and no gap is given where it ends well below the cells' lowest transitions. The index is at 633 nm, from our DFT code's ε∞, with that spectrum's dispersion.", "check_against_measurements": {"summary": "Against measurements on dense films and bulk glasses of oxides and oxynitrides, this method's mean error, and its root-mean-square error in a change, were: density 1% low and 5% (45 cases); Young's modulus 18% low and 21% (29 cases); index 1% high and 3% (34 cases); dielectric constant κ 3% low and 37% (76 cases); Tauc gap 13% low and 23% (31 cases, and 1 with no value). Over amorphous materials of all sorts, they were 1% high and 2% for 50 bond lengths, and 1% high and 13% for 53 coordination numbers. No formation energy or thermal conductivity was compared. Those cases had ε∞ from VASP's finite field at one k-point, so the index and κ with our DFT code's ε∞ haven't been compared with measurements.", "properties": {"density": {"bar": "met", "least_change_taken_as_resolved": "12%"}, "Young's modulus": {"bar": "missed, with an error in a change of 21% (23% among films), against a bar of 11% and 64% for predicting no change", "least_change_taken_as_resolved": "26%"}, "refractive index": {"bar": "missed, with an error in a change of 4.1% among films, against a bar of 3.5% and 19% for predicting no change", "least_change_taken_as_resolved": "7%"}, "dielectric constant κ": {"bar": "missed, with an error in a change of 37% (45% among films), against a bar of 15% and 90% for predicting no change", "least_change_taken_as_resolved": "57%"}, "mean bond length": {"bar": "missed, with an error in a change of 2.7% among films, against a bar of 2% and 22% for predicting no change", "least_change_taken_as_resolved": "4%"}, "mean coordination number": {"bar": "missed, with an error in a change of 13% (15% among films), against a bar of 10% and 69% for predicting no change", "least_change_taken_as_resolved": "17%"}}}, "atoms_in_the_cell": {"Ga": 8, "In": 22, "O": 57, "Zn": 12}, "density_g_per_cm3": 6.217, "youngs_modulus_gpa": 97.158, "mean_coordination": 4.952, "mean_bond_length_angstrom": 2.06, "formation_energy_ev_per_atom": -1.753, "static_dielectric_constant": 18.339, "refractive_index": 2.144, "bulk_modulus_gpa": 110.73, "shear_modulus_gpa": 35.884, "electronic_dielectric_constant": 4.307, "hse06_gap_between_levels_at_gamma_ev": 2.032, "failures": [], "structure_from_the_learned_potential": {"cubic_cell_side_angstrom": 10.921, "positions_angstrom": {"Ga": [[5.963, 6.24, 0.09], [0.866, 3.972, 1.027], [5.504, 2.931, 10.423], [5.122, 4.932, 7.822], [10.343, 4.169, 6.502], [6.692, 10.115, 5.865], [8.665, 1.67, 2.652], [0.313, 7.819, 1.978]], "In": [[5.985, 2.609, 6.137], [3.354, 3.046, 2.956], [3.809, 8.279, 7.468], [3.981, 5.521, 4.799], [7.99, 0.838, 10.75], [7.829, 7.181, 2.673], [2.617, 10.16, 2.119], [8.898, 4.114, 0.537], [6.198, 3.982, 2.527], [1.747, 8.153, 4.846], [9.777, 10.199, 8.55], [5.182, 8.663, 3.302], [9.373, 7.548, 6.317], [8.881, 7.656, 10.344], [5.444, 9.188, 10.818], [1.879, 8.761, 9.922], [10.763, 10.814, 0.991], [5.463, 0.846, 2.672], [2.599, 2.694, 6.949], [3.196, 5.641, 9.913], [10.428, 5.367, 3.809], [0.659, 1.971, 4.127]], "O": [[10.419, 4.941, 1.798], [3.33, 4.475, 8.018], [10.809, 5.951, 6.215], [1.81, 10.718, 0.218], [8.213, 3.436, 2.613], [5.75, 9.339, 7.264], [3.319, 0.858, 3.327], [7.066, 0.864, 6.683], [6.668, 10.544, 9.762], [8.584, 5.571, 9.955], [2.849, 6.762, 5.989], [5.659, 2.558, 4.022], [6.287, 3.551, 8.15], [4.599, 10.163, 1.54], [6.78, 7.652, 10.117], [9.654, 1.565, 1.052], [9.495, 9.759, 10.65], [5.542, 4.705, 5.935], [1.738, 1.153, 5.619], [5.145, 4.766, 10.207], [8.75, 3.525, 7.027], [3.781, 9.547, 9.357], [6.575, 8.476, 1.817], [8.865, 8.361, 8.291], [5.089, 6.733, 8.127], [2.254, 7.03, 8.702], [4.212, 5.03, 2.792], [10.505, 3.581, 4.764], [3.139, 8.305, 3.163], [4.936, 2.643, 1.416], [10.794, 3.567, 10.493], [7.779, 6.33, 7.105], [7.363, 0.566, 1.977], [2.412, 4.888, 0.73], [0.588, 9.626, 2.537], [0.783, 9.502, 8.402], [0.969, 6.77, 3.358], [7.313, 2.841, 10.773], [4.346, 1.423, 6.724], [10.807, 8.747, 5.395], [5.712, 6.924, 4.292], [9.866, 0.833, 3.751], [1.6, 7.661, 0.701], [4.34, 7.133, 0.347], [1.74, 1.344, 8.445], [9.5, 7.575, 1.465], [0.818, 3.781, 7.589], [5.466, 10.395, 4.47], [9.39, 1.28, 9.119], [2.814, 3.711, 4.947], [8.101, 9.126, 5.291], [2.792, 9.569, 6.114], [7.025, 5.589, 1.459], [1.403, 2.669, 2.284], [4.624, 1.582, 9.609], [10.081, 0.264, 6.683], [8.636, 6.322, 4.334]], "Zn": [[7.948, 4.7, 8.356], [5.551, 0.377, 8.291], [9.691, 10.275, 4.981], [8.817, 1.63, 7.232], [1.663, 5.728, 7.283], [6.812, 7.813, 8.078], [3.607, 0.274, 5.273], [2.983, 0.644, 9.739], [3.041, 6.545, 1.79], [6.944, 6.041, 5.447], [0.221, 2.395, 9.072], [1.226, 10.779, 7.005]]}}, "structure_relaxed_by_dft": {"cubic_cell_side_angstrom": 10.849, "positions_angstrom": {"Ga": [[5.982, 6.412, 0.551], [0.805, 4.081, 0.817], [5.553, 3.052, 10.161], [5.135, 4.931, 7.644], [10.399, 4.048, 6.424], [6.618, 10.044, 5.74], [8.873, 1.656, 2.616], [0.242, 7.348, 1.923]], "In": [[6.072, 2.532, 6.091], [3.314, 3.444, 2.217], [3.779, 8.094, 7.166], [3.854, 5.402, 4.662], [7.969, 0.847, 10.683], [8.051, 7.861, 3.092], [2.529, 9.989, 2.277], [8.77, 4.306, 0.374], [6.384, 3.915, 2.503], [1.529, 7.88, 4.788], [9.714, 10.155, 8.444], [5.003, 8.505, 3.415], [9.289, 7.352, 6.389], [8.775, 7.705, 10.279], [5.285, 9.206, 10.763], [1.857, 8.712, 9.838], [10.581, 10.484, 1.253], [5.44, 0.877, 2.727], [2.73, 2.465, 7.503], [3.443, 5.761, 9.822], [9.949, 4.968, 3.503], [1.243, 2.097, 4.065]], "O": [[10.391, 5.304, 1.485], [3.374, 4.426, 8.014], [10.699, 5.864, 6.547], [1.732, 10.471, 0.383], [8.532, 3.47, 2.639], [5.689, 9.278, 7.17], [3.034, 0.842, 3.362], [7.218, 0.823, 6.359], [6.388, 10.707, 9.81], [8.656, 5.714, 9.694], [2.689, 6.543, 5.949], [6.023, 2.497, 3.993], [6.253, 3.562, 8.203], [4.565, 10.06, 1.69], [6.689, 7.714, 10.168], [9.7, 1.433, 0.932], [9.371, 9.745, 10.533], [5.457, 4.563, 5.82], [1.888, 1.298, 5.876], [5.245, 4.886, 10.409], [8.677, 3.524, 6.825], [3.743, 9.644, 9.277], [6.355, 7.983, 1.969], [8.655, 8.403, 8.158], [4.996, 6.681, 8.142], [2.322, 7.022, 8.636], [4.525, 5.25, 2.644], [10.632, 3.473, 4.697], [3.004, 8.041, 3.148], [5.025, 2.59, 1.402], [10.583, 3.649, 10.291], [7.558, 6.299, 7.025], [7.427, 0.583, 2.074], [2.506, 4.836, 0.673], [0.58, 9.206, 2.644], [0.709, 9.289, 8.28], [0.718, 6.433, 3.466], [7.296, 2.851, 10.771], [4.458, 1.335, 6.783], [10.568, 8.578, 5.369], [5.262, 7.119, 4.909], [10.228, 0.773, 3.541], [1.481, 7.436, 0.585], [4.274, 7.268, 0.36], [1.589, 1.142, 8.681], [9.349, 7.834, 1.518], [0.878, 3.6, 7.601], [5.295, 10.339, 4.435], [9.188, 1.279, 8.934], [2.829, 3.642, 4.258], [7.971, 9.127, 4.821], [2.677, 9.402, 5.938], [7.271, 5.479, 1.483], [1.336, 2.747, 1.992], [4.254, 1.894, 9.507], [10.102, 0.229, 6.558], [8.48, 6.243, 4.342]], "Zn": [[7.974, 4.73, 8.195], [5.178, 0.241, 8.32], [9.783, 10.243, 4.825], [8.864, 1.632, 6.999], [1.617, 5.61, 7.405], [6.695, 7.774, 8.105], [3.54, 0.281, 5.281], [2.882, 0.67, 10.045], [3.016, 6.6, 1.734], [6.774, 6.011, 5.314], [0.064, 2.282, 9.06], [1.242, 10.636, 6.957]]}}, "run_times": ["r²SCAN response to a field in our DFT code, 4 runs (97 to 99 atoms): 27 to 30 s each on one H100."]}